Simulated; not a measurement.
{"formula": "Ca3Mg2Zn9", "space_group": "Immm", "property": "electric field gradients and quadrupole couplings", "method": {"name": "r²SCAN", "program": "dft", "known_error": "In our tests on 74 crystals, 83 quadrupole couplings of various elements lay typically 10% from the measured ones, and within 25% four times in five, though small ones can be far off."}, "notes": ["The gradients are for atoms at rest. Vzz is the tensor's principal value of largest size. A coupling is the size of eQVzz/h, for the isotope's tabulated quadrupole moment Q (Stone, IAEA, INDC(NDS)-0833, 2021). A site's number counts its element's sites in the structure's order."], "caution": "Some of these results are doubtful; see the notes after them.", "values": {"sites": {"Ca1": {"Vzz_1e21_V_per_m2": -1.32, "asymmetry": 0.92, "isotope": "43Ca", "quadrupole_coupling_size_MHz": 1.3, "highest_NQR_line_MHz": 0.254}, "Ca2": {"Vzz_1e21_V_per_m2": -0.99, "asymmetry": 0.83, "isotope": "43Ca", "quadrupole_coupling_size_MHz": 0.974, "highest_NQR_line_MHz": 0.193}, "Mg": {"Vzz_1e21_V_per_m2": 0.74, "asymmetry": 0.74, "isotope": "25Mg", "quadrupole_coupling_size_MHz": 3.57, "highest_NQR_line_MHz": 0.986}, "Zn1": {"Vzz_1e21_V_per_m2": -1.87, "asymmetry": 0.25, "Vzz_axis": "along c", "isotope": "67Zn", "quadrupole_coupling_size_MHz": 5.5, "highest_NQR_line_MHz": 1.63}, "Zn2": {"Vzz_1e21_V_per_m2": 4.02, "asymmetry": 0.8, "Vzz_axis": "at 72° to its shortest bond (to Zn)", "isotope": "67Zn", "quadrupole_coupling_size_MHz": 11.8, "highest_NQR_line_MHz": 3.24}, "Zn3": {"Vzz_1e21_V_per_m2": 3.11, "asymmetry": 0.79, "Vzz_axis": "at 62° to its shortest bond (to Zn)", "isotope": "67Zn", "quadrupole_coupling_size_MHz": 9.17, "highest_NQR_line_MHz": 2.51}}}, "structure": {"cell": {"a": 4.493, "b": 8.779, "c": 13.632}, "sites": [["Ca", "2a", 0, 0, 0], ["Ca", "4i", 0, 0, 0.2887], ["Mg", "4h", 0, 0.1869, 0.5], ["Zn", "2d", 0.5, 0, 0.5], ["Zn", "8l", 0, 0.2874, 0.1372], ["Zn", "8l", 0, 0.3544, 0.3315]], "relaxed_in": "r²SCAN", "starting_structure": "a calculated one from the Alexandria database"}, "ground_state": {"method": "r²SCAN", "program": "dft", "energy_above_hull_meV_per_atom": 6, "magnetic_order": "none"}, "notes_on_the_results": {"notes": ["At Zn1, a coarser mesh of k-points changes the gradient by 13%.", "At Ca1, Ca2 and Mg, a coarser mesh of k-points may change the gradient by up to a quarter, or by 0.04 × 10²¹ V/m² where it is small.", "Where the asymmetry is near 1, Vzz's sign and axis say little."]}, "run_times": {"this_property": ["r²SCAN single point with electric field gradients, 2 runs (14 atoms): 15 s (324 k-points) and 31 s (675 k-points) on 16 vCPUs (AMD EPYC)."]}}